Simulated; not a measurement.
{"material": "RhPb₂ on Si(001)", "family": "metallic compounds on silicon and germanium", "design": {"semiconductor": "Si", "face": "(001)", "contact": "RhPb2"}, "name": "RhPb₂ on Si(001)", "semiconductor": "Si", "semiconductor_face": "(001)", "contact": "RhPb2", "contact_structure": "relaxed from COD 1524519", "contact_space_group": "I4/mcm", "spin": "none, so any magnetic order is left out", "terminating_element": null, "segregated_element": null, "method": "Periodic cells of alternating semiconductor and contact, each with two interfaces and its own orientation of the contact, which takes the strain. The learned potential PET-MAD chose each cell's endings and arrangement. Our DFT code then relaxed all but the semiconductor's middle in r²SCAN (PAW, 480 eV). A barrier joins r²SCAN's Fermi level to the bulk's HSE06 band edges through the electrostatic potential in that middle, with spin–orbit coupling in the valence edge. It and the interface energy are means of the cell's two interfaces. The interface energy is against the bulk semiconductor and the strained contact, whose strain energy is the learned potential's, at the chemical potentials given, which are in the middle of any range that is left free, and against the pure element for any added atoms. That with no reservoir has each cell at the potentials that favour it least, of those that the two crystals allow. A relaxation has settled once its forces are under 0.12 eV/Å and the next step promises under 0.03 eV, or once they are under 0.35 eV/Å and two steps have gained under 0.03 eV.", "check_against_measurements": {"summary": "This method failed its comparison with measurements on such contacts. Against published barriers of 12 compound contacts on Si and Ge, half of them sputtered nitrides and most with one reading, it was 0.30 eV off (root mean square). The difference between two contacts was 0.36 eV off, which is worse than the 0.26 eV of predicting none, and had the right sign in only 7 of 18 pairs that differ by 0.2 eV or more. Three of the nitrides, including the worst miss, had an amorphous layer at the interface, which the calculation lacks, but it fails without them too. SiGe and interface energies are unchecked. So these values are this method's, and aren't known to be a real contact's.", "properties": {}}, "notes": ["every interface is clean and at 0 K; the search lets the outer 3 to 4 Å of each crystal mix, which for a reactive metal can take up most or all of the contact, as that may be only 11 Å thick", "the search is short and can miss the lowest arrangement, and the barriers have no image lowering or band bending", "the k-mesh is shifted to leave out the zone's centre, so states at a band's very edge aren't sampled; a negative barrier means that the Fermi level lies in the band, and its size is rough", "VASP supplied the band edges' small steps from the k-mesh to the true extrema, and the spin–orbit shift"], "caution": "Some of these results are doubtful; see the notes after them.", "electron_barrier_eV": 0.66, "hole_barrier_eV": 0.46, "hse06_band_gap_eV": 1.12, "interface_energy_J_per_m2": 0.37, "interface_energy_with_no_reservoir_J_per_m2": 0.45, "values_are": "means over the cells", "cells_without_a_result": 0, "barrier_standard_error_eV": 0.08, "barrier_standard_error_is": "from the 0.14 eV by which such a contact's cells usually scatter", "chemical_potentials_against_the_elements_eV": {"Si": 0.0, "Rh": -0.17, "Pb": -0.08}, "cells": [{"contact_face": "(101)", "contact_strains_percent": [4.6, -5.9], "area_angstrom2": 88.8, "formula": "Pb30Rh22Si108", "electron_barrier_eV": 0.59, "hole_barrier_eV": 0.53, "interface_energy_J_per_m2": 0.19, "k_mesh": [4, 4, 1], "largest_force_eV_per_angstrom": 0.067, "relaxation_settled": true, "thickest_mixed_layer_angstrom": 2.2, "contact_atoms": 52, "contact_atoms_over_3.6_angstrom_from_the_semiconductors": 23, "structure_from_the_learned_potential": {"lattice_angstrom": [[3.846, 7.693, 0.0], [-7.693, 7.693, 0.0], [-3.67, -1.087, 36.881]], "species": ["Pb", "Pb", "Pb", "Rh", "Pb", "Pb", "Pb", "Rh", "Rh", "Pb", "Pb", "Rh", "Si", "Pb", "Si", "Rh", "Si", "Si", "Rh", "Si", "Rh", "Si", "Si", "Rh", "Si", "Si", "Si", "Si", "Si", "Si", "Si", "Si", "Si", "Si", "Si", "Si", "Si", "Si", "Si", "Si", "Si", "Si", "Si", "Si", "Si", "Si", "Si", "Si", "Si", "Si", "Si", "Si", "Si", "Si", "Si", "Si", "Si", "Si", "Si", "Si", "Si", "Si", "Si", "Si", "Si", "Si", "Si", "Si", "Si", "Si", "Si", "Si", "Si", "Si", "Si", "Si", "Si", "Si", "Si", "Si", "Si", "Si", "Si", "Si", "Si", "Si", "Si", "Si", "Si", "Si", "Si", "Si", "Si", "Si", "Si", "Si", "Si", "Si", "Si", "Si", "Si", "Si", "Si", "Si", "Si", "Si", "Si", "Si", "Si", "Si", "Si", "Si", "Si", "Si", "Si", "Si", "Si", "Si", "Si", "Si", "Si", "Rh", "Si", "Si", "Si", "Rh", "Si", "Pb", "Rh", "Rh", "Pb", "Rh", "Pb", "Rh", "Pb", "Pb", "Pb", "Rh", "Pb", "Rh", "Pb", "Pb", "Pb", "Pb", "Pb", "Rh", "Rh", "Rh", "Pb", "Pb", "Pb", "Pb", "Pb", "Pb", "Rh", "Rh", "Rh", "Pb", "Pb", "Pb"], "cartesian_positions_angstrom": [[-1.328, 8.945, -15.422], [-0.248, 3.943, -15.296], [-3.064, 13.904, -15.359], [-5.278, 12.132, -14.86], [-3.78, 4.261, -14.912], [-4.993, 9.384, -14.822], [1.305, 7.129, -14.63], [-4.486, 6.738, -14.129], [-2.001, 2.249, -13.993], [-1.962, 6.849, -12.97], [0.017, 0.758, -12.733], [0.374, 5.339, -12.619], [-5.62, 11.409, -12.618], [-2.516, 10.458, -12.661], [-1.883, 13.293, -12.511], [-4.261, 13.339, -12.431], [0.346, 10.561, -12.311], [-1.09, 3.555, -12.269], [0.218, 8.234, -12.13], [-4.45, 7.571, -11.84], [-5.632, 9.505, -11.233], [1.697, 6.723, -11.187], [-4.149, 5.684, -10.47], [-2.63, 3.954, -10.459], [-0.061, 5.035, -10.236], [-3.836, 12.839, -10.17], [-0.01, 2.616, -10.179], [0.113, 9.454, -10.152], [-3.767, 10.424, -10.071], [-1.907, 5.756, -8.926], [1.938, 5.771, -8.889], [-1.977, 13.445, -8.848], [-5.701, 9.662, -8.847], [-1.871, 9.678, -8.878], [-1.82, 1.928, -8.793], [-1.958, 7.707, -7.58], [-5.785, 7.704, -7.527], [-1.944, 3.878, -7.459], [1.897, 3.862, -7.465], [1.955, 7.663, -7.479], [-1.891, 11.554, -7.451], [3.865, 7.69, -6.114], [-0.011, 3.853, -6.104], [-0.018, 7.688, -6.165], [0.002, 11.546, -6.088], [-3.857, 7.684, -6.154], [-3.844, 11.544, -6.123], [0.0, 1.923, -4.76], [0.0, 5.77, -4.76], [0.0, 9.616, -4.76], [-3.846, 5.77, -4.76], [-3.846, 9.616, -4.76], [-3.846, 13.462, -4.76], [-1.923, 13.462, -3.4], [-5.77, 9.616, -3.4], [1.923, 5.77, -3.4], [1.923, 9.616, -3.4], [-1.923, 5.77, -3.4], [-1.923, 9.616, -3.4], [-5.77, 7.693, -2.04], [-5.77, 11.539, -2.04], [1.923, 7.693, -2.04], [-1.923, 3.846, -2.04], [-1.923, 7.693, -2.04], [-1.923, 11.539, -2.04], [0.0, 11.539, -0.68], [-3.846, 7.693, -0.68], [-3.846, 11.539, -0.68], [3.846, 7.693, -0.68], [0.0, 3.846, -0.68], [0.0, 7.693, -0.68], [-3.846, 5.77, 0.68], [-3.846, 9.616, 0.68], [-3.846, 13.462, 0.68], [0.0, 1.923, 0.68], [0.0, 5.77, 0.68], [0.0, 9.616, 0.68], [1.923, 9.616, 2.04], [-1.923, 5.77, 2.04], [-1.923, 9.616, 2.04], [-1.923, 13.462, 2.04], [-5.77, 9.616, 2.04], [1.923, 5.77, 2.04], [-1.923, 3.846, 3.4], [-1.923, 7.693, 3.4], [-1.923, 11.539, 3.4], [-5.77, 7.693, 3.4], [-5.77, 11.539, 3.4], [1.923, 7.693, 3.4], [3.846, 7.693, 4.76], [0.0, 3.846, 4.76], [0.0, 7.693, 4.76], [0.0, 11.539, 4.76], [-3.846, 7.693, 4.76], [-3.846, 11.539, 4.76], [-0.037, 1.922, 6.11], [-0.012, 5.778, 6.13], [-0.007, 9.605, 6.132], [-3.81, 5.771, 6.142], [-3.791, 9.616, 6.104], [-3.882, 13.461, 6.136], [-5.753, 9.612, 7.352], [-5.774, 5.813, 7.437], [1.874, 5.776, 7.531], [-1.899, 9.566, 7.539], [1.894, 9.591, 7.518], [-1.884, 5.73, 7.562], [-1.901, 11.59, 8.77], [1.772, 3.761, 8.771], [-5.735, 7.77, 8.75], [-1.932, 3.79, 8.952], [-1.83, 7.633, 8.971], [1.987, 7.676, 8.957], [-3.929, 11.715, 9.914], [-3.855, 7.788, 10.172], [0.152, 0.554, 10.181], [-3.927, 3.96, 10.24], [-0.063, 3.017, 10.246], [0.115, 7.633, 10.396], [-4.568, 13.67, 11.053], [-3.736, 9.873, 11.394], [1.813, 3.742, 11.432], [-0.443, 9.676, 11.459], [-4.889, 5.988, 11.516], [0.913, 5.953, 12.017], [-6.833, 7.167, 12.24], [-6.032, 9.347, 12.523], [-1.586, 2.338, 12.588], [-3.977, 4.145, 12.634], [-4.125, 7.893, 12.668], [-1.888, 6.21, 12.696], [-2.081, 9.838, 13.025], [-3.28, 12.215, 13.363], [0.441, 6.222, 14.291], [-0.025, 8.831, 14.616], [1.356, 3.73, 14.551], [-4.769, 6.262, 14.824], [-6.25, 8.688, 14.764], [2.971, 7.077, 14.848], [-1.165, 11.277, 15.269], [-2.148, 4.233, 15.27], [-3.467, 9.312, 15.358], [-0.632, 1.939, 16.812], [-3.349, 12.34, 16.844], [-1.836, 7.098, 16.944], [-3.949, 5.292, 17.387], [0.971, 7.785, 17.148], [-5.444, 10.33, 17.145], [-0.319, 10.23, 17.736], [0.927, 5.051, 17.658], [-5.521, 7.605, 17.744], [-1.851, 4.483, 19.182], [3.101, 7.0, 18.988], [-3.24, 9.646, 18.915], [-3.021, 6.978, 19.627], [1.856, 9.43, 19.558], [-4.599, 11.984, 19.588], [-1.572, 12.742, 19.868], [-0.28, 7.64, 20.019], [0.934, 2.355, 19.882]]}, "structure_relaxed_in_r2scan": {"lattice_angstrom": [[3.846, 7.693, 0.0], [-7.693, 7.693, 0.0], [-3.648, -1.08, 36.835]], "species": ["Pb", "Pb", "Pb", "Rh", "Pb", "Pb", "Pb", "Rh", "Rh", "Pb", "Pb", "Rh", "Si", "Pb", "Si", "Rh", "Si", "Si", "Rh", "Si", "Rh", "Si", "Si", "Rh", "Si", "Si", "Si", "Si", "Si", "Si", "Si", "Si", "Si", "Si", "Si", "Si", "Si", "Si", "Si", "Si", "Si", "Si", "Si", "Si", "Si", "Si", "Si", "Si", "Si", "Si", "Si", "Si", "Si", "Si", "Si", "Si", "Si", "Si", "Si", "Si", "Si", "Si", "Si", "Si", "Si", "Si", "Si", "Si", "Si", "Si", "Si", "Si", "Si", "Si", "Si", "Si", "Si", "Si", "Si", "Si", "Si", "Si", "Si", "Si", "Si", "Si", "Si", "Si", "Si", "Si", "Si", "Si", "Si", "Si", "Si", "Si", "Si", "Si", "Si", "Si", "Si", "Si", "Si", "Si", "Si", "Si", "Si", "Si", "Si", "Si", "Si", "Si", "Si", "Si", "Si", "Si", "Si", "Si", "Si", "Si", "Si", "Rh", "Si", "Si", "Si", "Rh", "Si", "Pb", "Rh", "Rh", "Pb", "Rh", "Pb", "Rh", "Pb", "Pb", "Pb", "Rh", "Pb", "Rh", "Pb", "Pb", "Pb", "Pb", "Pb", "Rh", "Rh", "Rh", "Pb", "Pb", "Pb", "Pb", "Pb", "Pb", "Rh", "Rh", "Rh", "Pb", "Pb", "Pb"], "cartesian_positions_angstrom": [[-1.397, 8.929, -15.387], [-0.284, 3.943, -15.293], [-3.081, 13.937, -15.372], [-5.336, 12.156, -14.846], [-3.833, 4.241, -14.89], [-5.068, 9.389, -14.833], [1.287, 7.154, -14.634], [-4.444, 6.763, -14.15], [-2.047, 2.282, -13.939], [-1.952, 6.825, -12.931], [-0.015, 0.744, -12.758], [0.387, 5.341, -12.567], [-5.648, 11.405, -12.609], [-2.638, 10.5, -12.734], [-1.837, 13.262, -12.56], [-4.215, 13.279, -12.445], [0.277, 10.579, -12.278], [-1.108, 3.555, -12.234], [0.211, 8.242, -12.141], [-4.504, 7.552, -11.837], [-5.658, 9.498, -11.224], [1.757, 6.751, -11.208], [-4.013, 5.785, -10.367], [-2.645, 3.924, -10.412], [-0.038, 5.027, -10.208], [-3.829, 12.818, -10.165], [-0.022, 2.59, -10.157], [0.095, 9.416, -10.134], [-3.789, 10.425, -10.048], [-1.89, 5.777, -8.907], [1.947, 5.761, -8.875], [-1.96, 13.451, -8.856], [-5.712, 9.646, -8.832], [-1.891, 9.666, -8.88], [-1.834, 1.899, -8.791], [-1.945, 7.715, -7.549], [-5.784, 7.691, -7.513], [-1.945, 3.872, -7.466], [1.905, 3.855, -7.457], [1.95, 7.656, -7.459], [-1.886, 11.554, -7.459], [3.862, 7.687, -6.108], [-0.013, 3.851, -6.108], [-0.016, 7.692, -6.151], [0.006, 11.545, -6.095], [-3.854, 7.684, -6.148], [-3.836, 11.544, -6.125], [0.0, 1.923, -4.76], [0.0, 5.77, -4.76], [0.0, 9.616, -4.76], [-3.846, 5.77, -4.76], [-3.846, 9.616, -4.76], [-3.846, 13.462, -4.76], [-1.923, 13.462, -3.4], [-5.77, 9.616, -3.4], [1.923, 5.77, -3.4], [1.923, 9.616, -3.4], [-1.923, 5.77, -3.4], [-1.923, 9.616, -3.4], [-5.77, 7.693, -2.04], [-5.77, 11.539, -2.04], [1.923, 7.693, -2.04], [-1.923, 3.846, -2.04], [-1.923, 7.693, -2.04], [-1.923, 11.539, -2.04], [0.0, 11.539, -0.68], [-3.846, 7.693, -0.68], [-3.846, 11.539, -0.68], [3.846, 7.693, -0.68], [0.0, 3.846, -0.68], [0.0, 7.693, -0.68], [-3.846, 5.77, 0.68], [-3.846, 9.616, 0.68], [-3.846, 13.462, 0.68], [0.0, 1.923, 0.68], [0.0, 5.77, 0.68], [0.0, 9.616, 0.68], [1.923, 9.616, 2.04], [-1.923, 5.77, 2.04], [-1.923, 9.616, 2.04], [-1.923, 13.462, 2.04], [-5.77, 9.616, 2.04], [1.923, 5.77, 2.04], [-1.923, 3.846, 3.4], [-1.923, 7.693, 3.4], [-1.923, 11.539, 3.4], [-5.77, 7.693, 3.4], [-5.77, 11.539, 3.4], [1.923, 7.693, 3.4], [3.846, 7.693, 4.76], [0.0, 3.846, 4.76], [0.0, 7.693, 4.76], [0.0, 11.539, 4.76], [-3.846, 7.693, 4.76], [-3.846, 11.539, 4.76], [-0.036, 1.921, 6.106], [-0.01, 5.78, 6.128], [-0.019, 9.605, 6.129], [-3.81, 5.773, 6.145], [-3.795, 9.615, 6.106], [-3.879, 13.462, 6.128], [-5.757, 9.612, 7.36], [-5.777, 5.815, 7.435], [1.882, 5.77, 7.52], [-1.907, 9.562, 7.544], [1.89, 9.594, 7.498], [-1.879, 5.739, 7.561], [-1.91, 11.592, 8.767], [1.771, 3.768, 8.759], [-5.734, 7.767, 8.753], [-1.947, 3.787, 8.932], [-1.825, 7.635, 8.989], [1.982, 7.682, 8.918], [-3.928, 11.694, 9.922], [-3.86, 7.746, 10.181], [0.142, 0.522, 10.169], [-3.934, 3.956, 10.236], [-0.097, 2.986, 10.198], [0.152, 7.616, 10.413], [-4.574, 13.653, 11.132], [-3.7, 9.842, 11.37], [1.774, 3.758, 11.34], [-0.493, 9.664, 11.423], [-4.85, 5.929, 11.558], [0.877, 5.937, 12.059], [-6.804, 7.172, 12.209], [-6.0, 9.379, 12.487], [-1.531, 2.302, 12.603], [-3.895, 4.047, 12.629], [-4.142, 7.89, 12.665], [-1.908, 6.198, 12.678], [-2.083, 9.815, 13.024], [-3.21, 12.207, 13.387], [0.373, 6.231, 14.344], [-0.016, 8.871, 14.599], [1.465, 3.788, 14.534], [-4.774, 6.287, 14.837], [-6.256, 8.728, 14.7], [2.939, 7.114, 14.787], [-1.193, 11.296, 15.314], [-2.086, 4.292, 15.247], [-3.494, 9.326, 15.355], [-0.581, 1.967, 16.763], [-3.402, 12.334, 16.825], [-1.794, 7.114, 16.895], [-3.857, 5.298, 17.324], [1.056, 7.822, 17.098], [-5.474, 10.306, 17.165], [-0.248, 10.251, 17.698], [0.92, 5.075, 17.639], [-5.485, 7.579, 17.766], [-1.845, 4.507, 19.16], [3.115, 6.996, 18.972], [-3.225, 9.651, 18.882], [-3.149, 6.961, 19.559], [1.838, 9.45, 19.516], [-4.663, 11.953, 19.575], [-1.58, 12.738, 19.822], [-0.317, 7.668, 19.938], [0.877, 2.368, 19.885]]}}, {"contact_face": "(101)", "contact_strains_percent": [2.8, -4.2], "area_angstrom2": 88.8, "formula": "Pb30Rh20Si109", "electron_barrier_eV": 0.73, "hole_barrier_eV": 0.39, "interface_energy_J_per_m2": 0.42, "k_mesh": [6, 2, 1], "largest_force_eV_per_angstrom": 0.105, "relaxation_settled": true, "thickest_mixed_layer_angstrom": 0.0, "contact_atoms": 50, "contact_atoms_over_3.6_angstrom_from_the_semiconductors": 30, "structure_from_the_learned_potential": {"lattice_angstrom": [[3.846, 3.846, 0.0], [-11.539, 11.539, 0.0], [6.483, -4.864, 37.515]], "species": ["Rh", "Pb", "Rh", "Pb", "Pb", "Pb", "Pb", "Pb", "Rh", "Pb", "Rh", "Rh", "Pb", "Pb", "Rh", "Rh", "Rh", "Si", "Si", "Si", "Si", "Si", "Si", "Si", "Si", "Si", "Si", "Si", "Si", "Si", "Si", "Si", "Si", "Si", "Si", "Si", "Si", "Si", "Si", "Si", "Si", "Si", "Si", "Si", "Si", "Si", "Si", "Si", "Si", "Si", "Si", "Si", "Si", "Si", "Si", "Si", "Si", "Si", "Si", "Si", "Si", "Si", "Si", "Si", "Si", "Si", "Si", "Si", "Si", "Si", "Si", "Si", "Si", "Si", "Si", "Si", "Si", "Si", "Si", "Si", "Si", "Si", "Si", "Si", "Si", "Si", "Si", "Si", "Si", "Si", "Si", "Si", "Si", "Si", "Si", "Si", "Si", "Si", "Si", "Si", "Si", "Si", "Si", "Si", "Si", "Si", "Si", "Si", "Si", "Si", "Si", "Si", "Si", "Si", "Si", "Si", "Si", "Si", "Si", "Si", "Si", "Si", "Si", "Si", "Si", "Si", "Rh", "Pb", "Rh", "Rh", "Rh", "Pb", "Pb", "Pb", "Pb", "Pb", "Pb", "Pb", "Rh", "Rh", "Pb", "Pb", "Pb", "Pb", "Rh", "Rh", "Rh", "Pb", "Pb", "Pb", "Pb", "Pb", "Pb", "Rh", "Rh", "Rh", "Pb", "Pb", "Pb"], "cartesian_positions_angstrom": [[-6.465, 9.114, -15.666], [0.138, 0.962, -15.61], [-8.943, 13.836, -15.552], [-4.629, 11.151, -15.386], [-8.286, 11.07, -15.14], [-1.972, 9.225, -14.891], [0.513, 4.648, -15.028], [-2.429, 5.977, -14.56], [0.029, 7.363, -14.132], [-6.938, 13.62, -13.605], [2.34, 3.754, -13.094], [-6.16, 11.106, -13.036], [-1.502, 2.708, -12.993], [-5.847, 8.339, -13.105], [-9.753, 12.247, -12.987], [-3.517, 9.829, -12.652], [-4.367, 6.036, -12.586], [-0.593, 7.572, -11.86], [-2.996, 7.711, -11.689], [-7.984, 11.584, -11.586], [0.615, 3.779, -11.558], [-4.539, 11.568, -11.5], [0.108, 0.106, -11.428], [0.007, 5.772, -10.36], [-3.878, 5.772, -10.307], [-3.791, 9.554, -10.238], [-7.822, 9.631, -10.239], [-7.686, 13.476, -10.146], [0.12, 2.009, -10.077], [-1.924, 5.734, -8.964], [-5.799, 9.549, -8.956], [-1.934, 1.994, -8.898], [-5.744, 5.809, -8.857], [-5.793, 13.447, -8.767], [-9.545, 13.483, -8.724], [-1.917, 7.676, -7.555], [-5.77, 11.468, -7.512], [-1.938, 3.88, -7.5], [-5.773, 7.701, -7.48], [1.93, 3.92, -7.476], [-9.603, 11.53, -7.422], [-7.7, 7.682, -6.129], [-7.668, 11.525, -6.108], [-3.862, 3.846, -6.139], [-3.83, 7.695, -6.144], [-11.543, 11.555, -6.104], [-0.008, 3.858, -6.131], [-7.693, 9.616, -4.76], [-7.693, 13.462, -4.76], [-3.846, 5.77, -4.76], [-3.846, 9.616, -4.76], [0.0, 1.923, -4.76], [0.0, 5.77, -4.76], [-5.77, 5.77, -3.4], [-5.77, 9.616, -3.4], [-1.923, 1.923, -3.4], [-1.923, 5.77, -3.4], [-9.616, 9.616, -3.4], [-9.616, 13.462, -3.4], [-5.77, 7.693, -2.04], [-5.77, 11.539, -2.04], [-1.923, 3.846, -2.04], [-1.923, 7.693, -2.04], [-9.616, 11.539, -2.04], [1.923, 3.846, -2.04], [-3.846, 3.846, -0.68], [-3.846, 7.693, -0.68], [-11.539, 11.539, -0.68], [0.0, 3.846, -0.68], [-7.693, 7.693, -0.68], [-7.693, 11.539, -0.68], [-3.846, 5.77, 0.68], [-3.846, 9.616, 0.68], [0.0, 1.923, 0.68], [0.0, 5.77, 0.68], [-7.693, 9.616, 0.68], [-7.693, 13.462, 0.68], [-1.923, 1.923, 2.04], [-1.923, 5.77, 2.04], [-9.616, 9.616, 2.04], [-9.616, 13.462, 2.04], [-5.77, 5.77, 2.04], [-5.77, 9.616, 2.04], [-1.923, 3.846, 3.4], [-1.923, 7.693, 3.4], [-9.616, 11.539, 3.4], [1.923, 3.846, 3.4], [-5.77, 7.693, 3.4], [-5.77, 11.539, 3.4], [-11.539, 11.539, 4.76], [0.0, 3.846, 4.76], [-7.693, 7.693, 4.76], [-7.693, 11.539, 4.76], [-3.846, 3.846, 4.76], [-3.846, 7.693, 4.76], [-0.006, 1.925, 6.124], [0.022, 5.765, 6.127], [-7.72, 9.616, 6.135], [-7.685, 13.46, 6.129], [-3.857, 5.77, 6.12], [-3.842, 9.618, 6.118], [-1.92, 5.744, 7.452], [-5.777, 9.585, 7.455], [-9.617, 13.454, 7.47], [-5.776, 5.8, 7.505], [-1.907, 1.918, 7.525], [-9.636, 9.631, 7.545], [-1.932, 7.669, 8.774], [-5.786, 11.474, 8.822], [1.959, 3.805, 8.861], [-1.907, 3.867, 8.881], [-5.771, 7.728, 8.912], [-9.666, 11.599, 8.919], [-0.06, 7.687, 10.164], [-7.693, 11.507, 10.198], [-3.774, 7.697, 10.217], [0.064, 3.824, 10.237], [-3.906, 11.475, 10.243], [-0.052, 0.066, 10.352], [-8.38, 9.531, 11.509], [-7.11, 13.483, 11.536], [0.233, 5.788, 11.568], [-3.991, 5.764, 11.575], [-3.494, 9.592, 11.629], [-0.374, 2.031, 11.724], [-1.908, 4.897, 12.445], [-7.512, 11.421, 12.612], [-5.828, 8.853, 12.918], [-2.052, 2.704, 13.194], [-5.683, 6.045, 13.212], [-9.696, 9.784, 13.422], [-9.751, 12.867, 13.405], [-1.003, 7.31, 13.769], [2.341, 4.322, 14.953], [-6.567, 11.355, 15.102], [-3.717, 6.237, 15.144], [-0.962, 4.185, 15.485], [-3.501, 9.732, 15.456], [-5.733, 8.132, 15.586], [0.629, 6.485, 15.831], [-10.03, 10.863, 15.92], [-1.514, 7.545, 17.248], [1.063, 2.264, 17.381], [-7.87, 8.834, 17.268], [-5.459, 10.283, 17.456], [-2.893, 5.029, 17.568], [3.457, 3.651, 17.864], [-4.881, 7.288, 18.063], [1.736, 5.878, 18.197], [-7.441, 12.375, 18.146], [-3.448, 9.878, 19.483], [-0.845, 4.789, 19.369], [-9.831, 11.036, 19.708], [-5.159, 12.069, 19.796], [-2.74, 7.066, 19.778], [-0.123, 1.732, 20.137], [-6.827, 9.88, 20.485], [-4.096, 4.589, 20.255], [2.248, 3.099, 20.567]]}, "structure_relaxed_in_r2scan": {"lattice_angstrom": [[3.846, 3.846, 0.0], [-11.539, 11.539, 0.0], [6.49, -4.904, 37.468]], "species": ["Rh", "Pb", "Rh", "Pb", "Pb", "Pb", "Pb", "Pb", "Rh", "Pb", "Rh", "Rh", "Pb", "Pb", "Rh", "Rh", "Rh", "Si", "Si", "Si", "Si", "Si", "Si", "Si", "Si", "Si", "Si", "Si", "Si", "Si", "Si", "Si", "Si", "Si", "Si", "Si", "Si", "Si", "Si", "Si", "Si", "Si", "Si", "Si", "Si", "Si", "Si", "Si", "Si", "Si", "Si", "Si", "Si", "Si", "Si", "Si", "Si", "Si", "Si", "Si", "Si", "Si", "Si", "Si", "Si", "Si", "Si", "Si", "Si", "Si", "Si", "Si", "Si", "Si", "Si", "Si", "Si", "Si", "Si", "Si", "Si", "Si", "Si", "Si", "Si", "Si", "Si", "Si", "Si", "Si", "Si", "Si", "Si", "Si", "Si", "Si", "Si", "Si", "Si", "Si", "Si", "Si", "Si", "Si", "Si", "Si", "Si", "Si", "Si", "Si", "Si", "Si", "Si", "Si", "Si", "Si", "Si", "Si", "Si", "Si", "Si", "Si", "Si", "Si", "Si", "Si", "Rh", "Pb", "Rh", "Rh", "Rh", "Pb", "Pb", "Pb", "Pb", "Pb", "Pb", "Pb", "Rh", "Rh", "Pb", "Pb", "Pb", "Pb", "Rh", "Rh", "Rh", "Pb", "Pb", "Pb", "Pb", "Pb", "Pb", "Rh", "Rh", "Rh", "Pb", "Pb", "Pb"], "cartesian_positions_angstrom": [[-6.412, 9.183, -15.684], [0.136, 0.975, -15.57], [-8.957, 13.821, -15.496], [-4.6, 11.245, -15.414], [-8.283, 11.084, -15.13], [-2.0, 9.161, -14.834], [0.566, 4.682, -15.051], [-2.369, 5.916, -14.456], [0.043, 7.366, -14.104], [-6.94, 13.632, -13.586], [2.298, 3.736, -13.07], [-6.151, 11.112, -13.092], [-1.553, 2.678, -12.886], [-5.846, 8.314, -13.132], [-9.726, 12.243, -12.964], [-3.555, 9.822, -12.653], [-4.364, 6.046, -12.593], [-0.601, 7.581, -11.827], [-3.018, 7.715, -11.646], [-7.955, 11.57, -11.582], [0.594, 3.774, -11.526], [-4.544, 11.556, -11.508], [0.114, 0.104, -11.425], [0.011, 5.771, -10.337], [-3.885, 5.71, -10.306], [-3.792, 9.546, -10.23], [-7.804, 9.624, -10.237], [-7.686, 13.472, -10.156], [0.105, 1.993, -10.062], [-1.928, 5.744, -8.955], [-5.79, 9.539, -8.948], [-1.939, 1.993, -8.875], [-5.745, 5.807, -8.855], [-5.792, 13.442, -8.775], [-9.543, 13.478, -8.73], [-1.922, 7.678, -7.546], [-5.771, 11.465, -7.515], [-1.941, 3.885, -7.489], [-5.774, 7.694, -7.476], [1.928, 3.911, -7.474], [-9.599, 11.527, -7.426], [-7.703, 7.68, -6.129], [-7.665, 11.525, -6.108], [-3.866, 3.848, -6.137], [-3.832, 7.695, -6.141], [-11.542, 11.553, -6.106], [-0.008, 3.857, -6.128], [-7.693, 9.616, -4.76], [-7.693, 13.462, -4.76], [-3.846, 5.77, -4.76], [-3.846, 9.616, -4.76], [0.0, 1.923, -4.76], [0.0, 5.77, -4.76], [-5.77, 5.77, -3.4], [-5.77, 9.616, -3.4], [-1.923, 1.923, -3.4], [-1.923, 5.77, -3.4], [-9.616, 9.616, -3.4], [-9.616, 13.462, -3.4], [-5.77, 7.693, -2.04], [-5.77, 11.539, -2.04], [-1.923, 3.846, -2.04], [-1.923, 7.693, -2.04], [-9.616, 11.539, -2.04], [1.923, 3.846, -2.04], [-3.846, 3.846, -0.68], [-3.846, 7.693, -0.68], [-11.539, 11.539, -0.68], [0.0, 3.846, -0.68], [-7.693, 7.693, -0.68], [-7.693, 11.539, -0.68], [-3.846, 5.77, 0.68], [-3.846, 9.616, 0.68], [0.0, 1.923, 0.68], [0.0, 5.77, 0.68], [-7.693, 9.616, 0.68], [-7.693, 13.462, 0.68], [-1.923, 1.923, 2.04], [-1.923, 5.77, 2.04], [-9.616, 9.616, 2.04], [-9.616, 13.462, 2.04], [-5.77, 5.77, 2.04], [-5.77, 9.616, 2.04], [-1.923, 3.846, 3.4], [-1.923, 7.693, 3.4], [-9.616, 11.539, 3.4], [1.923, 3.846, 3.4], [-5.77, 7.693, 3.4], [-5.77, 11.539, 3.4], [-11.539, 11.539, 4.76], [0.0, 3.846, 4.76], [-7.693, 7.693, 4.76], [-7.693, 11.539, 4.76], [-3.846, 3.846, 4.76], [-3.846, 7.693, 4.76], [-0.011, 1.925, 6.121], [0.017, 5.767, 6.125], [-7.723, 9.619, 6.138], [-7.686, 13.457, 6.129], [-3.866, 5.768, 6.118], [-3.843, 9.619, 6.121], [-1.927, 5.742, 7.442], [-5.775, 9.591, 7.464], [-9.624, 13.451, 7.464], [-5.78, 5.796, 7.508], [-1.911, 1.929, 7.517], [-9.64, 9.634, 7.547], [-1.937, 7.659, 8.77], [-5.78, 11.488, 8.833], [1.936, 3.81, 8.836], [-1.918, 3.872, 8.874], [-5.762, 7.727, 8.909], [-9.679, 11.597, 8.916], [-0.064, 7.679, 10.152], [-7.703, 11.508, 10.186], [-3.774, 7.692, 10.228], [0.052, 3.844, 10.224], [-3.888, 11.478, 10.249], [-0.085, 0.087, 10.332], [-8.305, 9.557, 11.505], [-7.207, 13.488, 11.498], [0.23, 5.798, 11.571], [-3.98, 5.744, 11.561], [-3.5, 9.599, 11.625], [-0.392, 2.047, 11.696], [-1.906, 4.911, 12.479], [-7.578, 11.487, 12.643], [-5.859, 8.832, 12.916], [-2.049, 2.703, 13.192], [-5.66, 6.064, 13.189], [-9.727, 9.822, 13.3], [-9.79, 12.93, 13.437], [-0.964, 7.332, 13.786], [2.349, 4.315, 14.939], [-6.51, 11.427, 15.066], [-3.692, 6.253, 15.121], [-0.985, 4.22, 15.488], [-3.492, 9.696, 15.451], [-5.73, 8.105, 15.575], [0.647, 6.479, 15.874], [-9.971, 10.866, 15.859], [-1.509, 7.563, 17.236], [1.091, 2.25, 17.361], [-7.846, 8.834, 17.242], [-5.456, 10.293, 17.406], [-2.944, 5.074, 17.561], [3.5, 3.658, 17.791], [-4.871, 7.285, 18.055], [1.799, 5.857, 18.199], [-7.458, 12.357, 18.167], [-3.444, 9.87, 19.462], [-0.851, 4.795, 19.3], [-9.852, 10.982, 19.728], [-5.151, 12.069, 19.745], [-2.72, 7.062, 19.745], [-0.09, 1.683, 20.144], [-6.816, 9.873, 20.429], [-4.101, 4.59, 20.232], [2.254, 3.067, 20.514]]}}, {"contact_face": "(101)", "contact_strains_percent": [1.7, -3.1], "area_angstrom2": 118.4, "formula": "Pb55Rh32Si136", "electron_barrier_eV": 0.66, "hole_barrier_eV": 0.46, "interface_energy_J_per_m2": 0.52, "rough_electron_barriers_at_the_semiconductors_upper_and_lower_faces_from_the_field_in_its_middle_eV": [0.77, 0.56], "depth_of_the_deepest_atom_whose_bonding_differs_from_the_bulks_angstrom": 5.5, "k_mesh": [6, 2, 1], "largest_force_eV_per_angstrom": 0.046, "relaxation_settled": true, "thickest_mixed_layer_angstrom": 2.3, "contact_atoms": 87, "contact_atoms_over_3.6_angstrom_from_the_semiconductors": 56, "structure_from_the_learned_potential": {"lattice_angstrom": [[3.846, 3.846, 0.0], [-15.386, 15.386, 0.0], [2.547, -1.848, 39.516]], "species": ["Pb", "Pb", "Pb", "Pb", "Rh", "Rh", "Rh", "Rh", "Pb", "Pb", "Pb", "Pb", "Pb", "Pb", "Pb", "Pb", "Pb", "Rh", "Pb", "Rh", "Pb", "Pb", "Rh", "Rh", "Si", "Si", "Si", "Si", "Si", "Si", "Si", "Si", "Rh", "Si", "Si", "Si", "Si", "Si", "Si", "Si", "Rh", "Si", "Si", "Si", "Si", "Si", "Si", "Si", "Si", "Si", "Si", "Si", "Si", "Si", "Si", "Si", "Si", "Si", "Si", "Si", "Si", "Si", "Si", "Si", "Si", "Si", "Si", "Si", "Si", "Si", "Si", "Si", "Si", "Si", "Si", "Si", "Si", "Si", "Si", "Si", "Si", "Si", "Si", "Si", "Si", "Si", "Si", "Si", "Si", "Si", "Si", "Si", "Si", "Si", "Si", "Si", "Si", "Si", "Si", "Si", "Si", "Si", "Si", "Si", "Si", "Si", "Si", "Si", "Si", "Si", "Si", "Si", "Si", "Si", "Si", "Si", "Si", "Si", "Si", "Si", "Si", "Si", "Si", "Si", "Si", "Si", "Si", "Si", "Si", "Si", "Si", "Si", "Si", "Si", "Si", "Si", "Si", "Si", "Si", "Si", "Si", "Si", "Si", "Si", "Si", "Si", "Si", "Si", "Si", "Si", "Si", "Si", "Si", "Si", "Si", "Si", "Si", "Si", "Si", "Si", "Rh", "Rh", "Si", "Rh", "Rh", "Pb", "Pb", "Pb", "Rh", "Si", "Rh", "Pb", "Pb", "Pb", "Pb", "Pb", "Pb", "Pb", "Pb", "Rh", "Rh", "Rh", "Rh", "Pb", "Pb", "Pb", "Pb", "Pb", "Pb", "Pb", "Pb", "Rh", "Rh", "Rh", "Rh", "Pb", "Pb", "Pb", "Pb", "Pb", "Pb", "Pb", "Pb", "Rh", "Rh", "Rh", "Rh", "Pb", "Pb", "Pb", "Pb", "Pb", "Pb", "Pb", "Pb", "Rh", "Rh", "Rh", "Rh", "Pb", "Pb", "Pb", "Pb"], "cartesian_positions_angstrom": [[-13.401, 16.184, -15.301], [-3.61, 10.549, -15.038], [-10.402, 11.487, -14.946], [-0.75, 5.726, -14.837], [-11.048, 17.7, -14.67], [-7.928, 12.905, -14.545], [-5.062, 8.174, -14.628], [-2.21, 3.318, -14.466], [-4.275, 5.49, -14.312], [-7.115, 10.166, -14.136], [-10.152, 14.894, -14.172], [2.422, 4.452, -14.091], [-12.76, 13.64, -12.715], [-2.946, 8.108, -12.682], [-5.802, 12.766, -12.545], [-12.554, 16.782, -12.343], [-0.088, 3.298, -12.358], [-7.722, 14.981, -12.187], [-9.029, 12.346, -11.979], [-14.954, 15.288, -12.011], [-3.402, 3.532, -11.914], [-6.275, 7.603, -11.851], [-2.01, 5.808, -11.306], [-5.417, 10.369, -11.08], [-7.685, 10.053, -10.595], [-11.581, 12.656, -10.199], [0.052, 1.32, -10.202], [0.02, 5.246, -10.216], [-3.891, 6.537, -10.152], [-11.445, 17.879, -10.058], [-7.703, 14.122, -9.998], [-3.846, 8.95, -10.033], [-7.754, 8.192, -9.156], [-9.719, 13.534, -8.907], [1.95, 5.64, -8.924], [-13.367, 13.441, -8.853], [-1.891, 9.601, -8.881], [-9.559, 9.73, -8.87], [-13.436, 17.31, -8.869], [-1.903, 5.764, -8.892], [-11.488, 15.645, -8.804], [-5.861, 9.692, -8.857], [-1.953, 3.793, -7.58], [-5.808, 7.692, -7.519], [-5.786, 11.603, -7.488], [-13.465, 15.361, -7.465], [-9.553, 11.627, -7.488], [-1.844, 7.679, -7.497], [1.871, 3.807, -7.452], [-9.601, 15.404, -7.398], [-3.861, 11.541, -6.113], [-7.681, 11.562, -6.098], [-3.809, 3.833, -6.118], [-3.822, 7.698, -6.167], [-0.031, -0.009, -6.127], [-0.059, 3.838, -6.134], [-7.629, 15.384, -6.123], [-11.547, 15.393, -6.091], [-7.693, 9.616, -4.76], [-7.693, 13.462, -4.76], [-3.846, 5.77, -4.76], [-3.846, 9.616, -4.76], [0.0, 1.923, -4.76], [0.0, 5.77, -4.76], [-11.539, 13.462, -4.76], [-11.539, 17.309, -4.76], [-1.923, 9.616, -3.4], [-5.77, 9.616, -3.4], [-1.923, 1.923, -3.4], [-1.923, 5.77, -3.4], [-13.462, 13.462, -3.4], [1.923, 1.923, -3.4], [-9.616, 9.616, -3.4], [-9.616, 13.462, -3.4], [-5.77, 7.693, -2.04], [-5.77, 11.539, -2.04], [-1.923, 3.846, -2.04], [-1.923, 7.693, -2.04], [-13.462, 15.386, -2.04], [1.923, 3.846, -2.04], [-9.616, 11.539, -2.04], [-9.616, 15.386, -2.04], [-3.846, 3.846, -0.68], [-3.846, 7.693, -0.68], [0.0, 0.0, -0.68], [0.0, 3.846, -0.68], [-7.693, 15.386, -0.68], [-11.539, 15.386, -0.68], [-7.693, 7.693, -0.68], [-7.693, 11.539, -0.68], [-3.846, 5.77, 0.68], [-3.846, 9.616, 0.68], [0.0, 1.923, 0.68], [0.0, 5.77, 0.68], [-11.539, 13.462, 0.68], [-11.539, 17.309, 0.68], [-7.693, 9.616, 0.68], [-7.693, 13.462, 0.68], [-1.923, 1.923, 2.04], [-1.923, 5.77, 2.04], [-13.462, 13.462, 2.04], [1.923, 1.923, 2.04], [-9.616, 9.616, 2.04], [-9.616, 13.462, 2.04], [-1.923, 9.616, 2.04], [-5.77, 9.616, 2.04], [-1.923, 3.846, 3.4], [-1.923, 7.693, 3.4], [-13.462, 15.386, 3.4], [1.923, 3.846, 3.4], [-9.616, 11.539, 3.4], [-9.616, 15.386, 3.4], [-5.77, 7.693, 3.4], [-5.77, 11.539, 3.4], [0.0, 0.0, 4.76], [0.0, 3.846, 4.76], [-7.693, 15.386, 4.76], [-11.539, 15.386, 4.76], [-7.693, 7.693, 4.76], [-7.693, 11.539, 4.76], [-3.846, 3.846, 4.76], [-3.846, 7.693, 4.76], [0.045, 1.931, 6.102], [-0.044, 5.761, 6.117], [-11.546, 13.464, 6.135], [-11.559, 17.306, 6.098], [-7.656, 9.611, 6.144], [-7.727, 13.462, 6.14], [-3.835, 5.773, 6.127], [-3.842, 9.612, 6.149], [-1.914, 1.926, 7.359], [-9.66, 17.326, 7.451], [-5.768, 13.435, 7.444], [-1.899, 9.566, 7.495], [-13.432, 17.306, 7.511], [-1.948, 5.775, 7.545], [-9.654, 13.473, 7.553], [-5.738, 9.613, 7.58], [-2.002, 3.761, 8.785], [2.005, 3.92, 8.779], [-9.64, 11.46, 8.836], [-13.51, 15.347, 8.86], [-5.692, 7.603, 8.883], [-9.73, 15.474, 8.879], [-5.745, 11.606, 8.93], [-1.843, 7.702, 8.958], [-0.002, 3.936, 9.968], [-7.757, 15.392, 10.164], [-7.748, 11.551, 10.251], [-7.589, 7.743, 10.268], [0.021, 0.389, 10.286], [-11.658, 15.472, 10.3], [-3.785, 7.544, 10.312], [0.065, 7.378, 10.389], [-12.694, 17.51, 11.098], [-10.934, 13.435, 11.384], [-8.533, 13.491, 11.389], [-4.376, 9.617, 11.447], [-2.873, 5.492, 11.508], [-7.259, 9.702, 11.655], [0.306, 2.402, 11.677], [-0.238, 5.36, 11.75], [2.047, 5.303, 12.163], [3.587, 3.596, 12.625], [-7.787, 15.355, 12.644], [-5.903, 13.0, 13.003], [-13.408, 13.526, 13.225], [-2.884, 8.175, 13.363], [-5.617, 10.11, 13.314], [-0.605, 3.695, 13.571], [-2.301, 5.452, 13.777], [-13.378, 16.936, 13.891], [-6.882, 7.663, 13.958], [-9.584, 12.772, 14.053], [0.151, 6.936, 14.081], [2.318, 4.779, 15.138], [-4.68, 5.962, 15.508], [-7.647, 10.641, 15.406], [-10.744, 15.419, 15.493], [0.337, 2.948, 15.663], [-11.997, 12.919, 15.69], [-5.249, 12.087, 15.717], [-2.311, 7.425, 16.058], [-7.208, 14.152, 16.113], [-4.395, 9.391, 16.251], [-13.985, 14.941, 16.338], [-1.474, 4.775, 16.439], [-9.7, 12.882, 17.691], [-6.839, 8.116, 17.735], [-0.029, 7.244, 17.842], [-12.734, 17.678, 17.751], [-11.766, 14.915, 18.125], [-8.848, 10.13, 18.067], [-2.118, 9.285, 18.231], [0.686, 4.373, 18.272], [-9.34, 16.341, 18.47], [-6.462, 11.596, 18.465], [-3.555, 6.874, 18.62], [-0.741, 1.964, 18.407], [-7.294, 14.444, 19.952], [-4.409, 9.753, 20.046], [-1.488, 4.893, 20.054], [-14.073, 15.417, 19.994], [-11.642, 16.848, 20.405], [-8.74, 12.037, 20.35], [-5.83, 7.337, 20.445], [0.931, 6.334, 20.408], [-10.784, 14.08, 20.719], [-7.876, 9.342, 20.763], [-1.143, 8.413, 20.804], [1.751, 3.556, 20.798], [-9.422, 16.694, 22.244], [-6.469, 11.908, 22.302], [-3.574, 7.162, 22.314], [-0.677, 2.276, 22.318], [-11.441, 18.747, 22.723], [-8.516, 13.898, 22.613], [-5.625, 9.217, 22.679], [-2.741, 4.395, 22.595], [-12.888, 16.381, 23.068], [-9.941, 11.46, 23.016], [-3.167, 10.627, 23.099], [-0.244, 5.787, 23.054]]}, "structure_relaxed_in_r2scan": {"lattice_angstrom": [[3.846, 3.846, 0.0], [-15.386, 15.386, 0.0], [2.541, -1.984, 39.491]], "species": ["Pb", "Pb", "Pb", "Pb", "Rh", "Rh", "Rh", "Rh", "Pb", "Pb", "Pb", "Pb", "Pb", "Pb", "Pb", "Pb", "Pb", "Rh", "Pb", "Rh", "Pb", "Pb", "Rh", "Rh", "Si", "Si", "Si", "Si", "Si", "Si", "Si", "Si", "Rh", "Si", "Si", "Si", "Si", "Si", "Si", "Si", "Rh", "Si", "Si", "Si", "Si", "Si", "Si", "Si", "Si", "Si", "Si", "Si", "Si", "Si", "Si", "Si", "Si", "Si", "Si", "Si", "Si", "Si", "Si", "Si", "Si", "Si", "Si", "Si", "Si", "Si", "Si", "Si", "Si", "Si", "Si", "Si", "Si", "Si", "Si", "Si", "Si", "Si", "Si", "Si", "Si", "Si", "Si", "Si", "Si", "Si", "Si", "Si", "Si", "Si", "Si", "Si", "Si", "Si", "Si", "Si", "Si", "Si", "Si", "Si", "Si", "Si", "Si", "Si", "Si", "Si", "Si", "Si", "Si", "Si", "Si", "Si", "Si", "Si", "Si", "Si", "Si", "Si", "Si", "Si", "Si", "Si", "Si", "Si", "Si", "Si", "Si", "Si", "Si", "Si", "Si", "Si", "Si", "Si", "Si", "Si", "Si", "Si", "Si", "Si", "Si", "Si", "Si", "Si", "Si", "Si", "Si", "Si", "Si", "Si", "Si", "Si", "Si", "Si", "Si", "Si", "Rh", "Rh", "Si", "Rh", "Rh", "Pb", "Pb", "Pb", "Rh", "Si", "Rh", "Pb", "Pb", "Pb", "Pb", "Pb", "Pb", "Pb", "Pb", "Rh", "Rh", "Rh", "Rh", "Pb", "Pb", "Pb", "Pb", "Pb", "Pb", "Pb", "Pb", "Rh", "Rh", "Rh", "Rh", "Pb", "Pb", "Pb", "Pb", "Pb", "Pb", "Pb", "Pb", "Rh", "Rh", "Rh", "Rh", "Pb", "Pb", "Pb", "Pb", "Pb", "Pb", "Pb", "Pb", "Rh", "Rh", "Rh", "Rh", "Pb", "Pb", "Pb", "Pb"], "cartesian_positions_angstrom": [[-13.384, 16.296, -15.302], [-3.651, 10.602, -15.019], [-10.392, 11.545, -15.053], [-0.723, 5.72, -14.847], [-10.98, 17.745, -14.735], [-7.963, 13.025, -14.726], [-5.165, 8.256, -14.565], [-2.156, 3.239, -14.567], [-4.26, 5.598, -14.358], [-7.099, 10.36, -14.229], [-10.261, 14.965, -14.395], [2.517, 4.47, -14.067], [-12.765, 13.563, -12.806], [-2.928, 8.215, -12.663], [-5.7, 12.968, -12.5], [-12.517, 16.668, -12.314], [-0.037, 3.407, -12.352], [-7.602, 15.033, -12.095], [-9.114, 12.693, -12.155], [-14.918, 15.211, -11.991], [-3.286, 3.661, -12.006], [-6.147, 7.675, -11.971], [-1.964, 5.944, -11.274], [-5.078, 10.464, -11.21], [-7.339, 10.786, -11.072], [-11.571, 12.601, -10.138], [0.086, 1.41, -10.312], [0.047, 5.433, -10.222], [-3.857, 6.574, -10.082], [-11.432, 17.849, -10.054], [-7.714, 14.089, -9.92], [-3.812, 8.946, -9.931], [-7.833, 8.9, -10.043], [-9.756, 13.534, -8.895], [2.013, 5.662, -8.943], [-13.359, 13.457, -8.876], [-1.852, 9.612, -8.833], [-9.58, 9.689, -8.778], [-13.437, 17.303, -8.894], [-1.871, 5.8, -8.851], [-11.52, 15.494, -8.744], [-5.928, 9.75, -8.958], [-1.935, 3.803, -7.58], [-5.803, 7.766, -7.557], [-5.783, 11.58, -7.47], [-13.501, 15.372, -7.451], [-9.557, 11.635, -7.465], [-1.843, 7.697, -7.452], [1.874, 3.806, -7.485], [-9.592, 15.462, -7.383], [-3.845, 11.542, -6.129], [-7.674, 11.556, -6.085], [-3.794, 3.83, -6.111], [-3.849, 7.706, -6.163], [-0.05, -0.011, -6.126], [-0.043, 3.843, -6.139], [-7.632, 15.379, -6.114], [-11.555, 15.399, -6.092], [-7.693, 9.616, -4.76], [-7.693, 13.462, -4.76], [-3.846, 5.77, -4.76], [-3.846, 9.616, -4.76], [0.0, 1.923, -4.76], [0.0, 5.77, -4.76], [-11.539, 13.462, -4.76], [-11.539, 17.309, -4.76], [-1.923, 9.616, -3.4], [-5.77, 9.616, -3.4], [-1.923, 1.923, -3.4], [-1.923, 5.77, -3.4], [-13.462, 13.462, -3.4], [1.923, 1.923, -3.4], [-9.616, 9.616, -3.4], [-9.616, 13.462, -3.4], [-5.77, 7.693, -2.04], [-5.77, 11.539, -2.04], [-1.923, 3.846, -2.04], [-1.923, 7.693, -2.04], [-13.462, 15.386, -2.04], [1.923, 3.846, -2.04], [-9.616, 11.539, -2.04], [-9.616, 15.386, -2.04], [-3.846, 3.846, -0.68], [-3.846, 7.693, -0.68], [0.0, 0.0, -0.68], [0.0, 3.846, -0.68], [-7.693, 15.386, -0.68], [-11.539, 15.386, -0.68], [-7.693, 7.693, -0.68], [-7.693, 11.539, -0.68], [-3.846, 5.77, 0.68], [-3.846, 9.616, 0.68], [0.0, 1.923, 0.68], [0.0, 5.77, 0.68], [-11.539, 13.462, 0.68], [-11.539, 17.309, 0.68], [-7.693, 9.616, 0.68], [-7.693, 13.462, 0.68], [-1.923, 1.923, 2.04], [-1.923, 5.77, 2.04], [-13.462, 13.462, 2.04], [1.923, 1.923, 2.04], [-9.616, 9.616, 2.04], [-9.616, 13.462, 2.04], [-1.923, 9.616, 2.04], [-5.77, 9.616, 2.04], [-1.923, 3.846, 3.4], [-1.923, 7.693, 3.4], [-13.462, 15.386, 3.4], [1.923, 3.846, 3.4], [-9.616, 11.539, 3.4], [-9.616, 15.386, 3.4], [-5.77, 7.693, 3.4], [-5.77, 11.539, 3.4], [0.0, 0.0, 4.76], [0.0, 3.846, 4.76], [-7.693, 15.386, 4.76], [-11.539, 15.386, 4.76], [-7.693, 7.693, 4.76], [-7.693, 11.539, 4.76], [-3.846, 3.846, 4.76], [-3.846, 7.693, 4.76], [0.051, 1.933, 6.094], [-0.047, 5.763, 6.113], [-11.539, 13.463, 6.127], [-11.558, 17.307, 6.091], [-7.641, 9.613, 6.138], [-7.724, 13.467, 6.13], [-3.835, 5.772, 6.124], [-3.857, 9.611, 6.148], [-1.909, 1.939, 7.345], [-9.654, 17.332, 7.433], [-5.758, 13.455, 7.421], [-1.909, 9.552, 7.474], [-13.428, 17.313, 7.5], [-1.951, 5.776, 7.544], [-9.647, 13.477, 7.538], [-5.744, 9.612, 7.594], [-2.001, 3.764, 8.786], [2.009, 3.933, 8.752], [-9.614, 11.471, 8.824], [-13.505, 15.354, 8.846], [-5.717, 7.578, 8.863], [-9.724, 15.477, 8.846], [-5.749, 11.637, 8.903], [-1.863, 7.702, 8.956], [0.018, 3.922, 9.932], [-7.747, 15.398, 10.102], [-7.724, 11.572, 10.254], [-7.611, 7.729, 10.25], [0.022, 0.371, 10.255], [-11.643, 15.48, 10.275], [-3.817, 7.53, 10.298], [0.053, 7.374, 10.361], [-12.658, 17.506, 11.136], [-10.912, 13.438, 11.301], [-8.545, 13.526, 11.347], [-4.576, 9.627, 11.336], [-2.898, 5.506, 11.478], [-7.07, 9.698, 11.563], [0.299, 2.409, 11.68], [-0.214, 5.35, 11.724], [2.05, 5.305, 12.068], [3.621, 3.65, 12.607], [-7.775, 15.391, 12.589], [-5.888, 13.007, 12.992], [-13.41, 13.519, 13.15], [-2.904, 8.24, 13.296], [-5.519, 10.154, 13.415], [-0.529, 3.771, 13.568], [-2.269, 5.505, 13.734], [-13.348, 16.974, 13.891], [-6.872, 7.713, 13.917], [-9.594, 12.759, 14.033], [0.107, 7.051, 13.986], [2.436, 4.792, 15.086], [-4.68, 5.99, 15.459], [-7.645, 10.658, 15.37], [-10.726, 15.44, 15.471], [0.385, 3.035, 15.644], [-11.982, 12.934, 15.675], [-5.223, 12.088, 15.702], [-2.313, 7.439, 16.05], [-7.219, 14.149, 16.07], [-4.377, 9.378, 16.194], [-13.974, 14.909, 16.267], [-1.469, 4.801, 16.409], [-9.72, 12.883, 17.644], [-6.822, 8.097, 17.65], [-0.041, 7.252, 17.768], [-12.804, 17.696, 17.697], [-11.809, 14.948, 18.084], [-8.867, 10.116, 18.031], [-2.13, 9.24, 18.278], [0.638, 4.389, 18.3], [-9.362, 16.34, 18.432], [-6.469, 11.576, 18.398], [-3.552, 6.836, 18.579], [-0.794, 1.975, 18.37], [-7.308, 14.432, 19.855], [-4.41, 9.732, 19.972], [-1.513, 4.912, 20.044], [-14.122, 15.408, 19.912], [-11.671, 16.807, 20.341], [-8.748, 12.016, 20.294], [-5.816, 7.342, 20.329], [0.954, 6.336, 20.348], [-10.845, 14.058, 20.651], [-7.881, 9.314, 20.674], [-1.138, 8.374, 20.79], [1.715, 3.52, 20.792], [-9.431, 16.656, 22.174], [-6.477, 11.864, 22.163], [-3.576, 7.103, 22.277], [-0.707, 2.212, 22.269], [-11.422, 18.683, 22.567], [-8.587, 13.917, 22.436], [-5.615, 9.14, 22.56], [-2.758, 4.384, 22.558], [-12.886, 16.323, 22.985], [-9.971, 11.434, 22.934], [-3.155, 10.568, 22.996], [-0.216, 5.743, 23.014]]}}], "notes_on_the_results": {"notes": ["in 2 of its 3 cells the two crystals have mixed, so the interface isn't abrupt: the barrier there is that of the mixed layer found, and not of the contact's own crystal and face, and the interface energy includes the heat of that reaction, as far as this thin cell and short search let it go", "the search could add or remove atoms at the chemical potentials given, as if from a reservoir, and the interface energy includes what that gained; had the two crystals been their only source, with pure elements left over, the same cells would give 0.45 J/m², or less if those elements reacted in turn"]}, "run_times": ["structure search with the learned potential PET-MAD, 3 runs (159 to 223 atoms): 806 to 1,453 s each on 16 vCPUs (AMD EPYC).", "r²SCAN relaxation in our DFT code, 2 runs (159 to 160 atoms): 280 to 335 s each on 16 vCPUs (AMD EPYC, Intel Xeon).", "r²SCAN single point in our DFT code (160 atoms): 994 s on 16 vCPUs (AMD EPYC).", "r²SCAN single point in our DFT code (159 atoms): 191 s on 16 vCPUs (Intel Xeon).", "r²SCAN relaxation in our DFT code (223 atoms): 560 s on 60 vCPUs (AMD EPYC).", "r²SCAN single point in our DFT code (223 atoms): 150 s on 60 vCPUs (AMD EPYC)."]}